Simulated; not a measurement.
{"formula": "MgPd9In2", "space_group": "P4/mmm", "property": "Bader charges", "method": {"name": "r²SCAN, with Bader's analysis of the density", "program": "our DFT code", "known_error": "In our tests on over 100 crystals, our DFT code's and VASP's mean charges of an element differed by 0.01 e in the median, and by about 0.3 e at most, in perchlorates, where our DFT code's match a calculation with all the electrons."}, "notes": ["Sites are numbered by element in the order of the structure's list, and are given only where an element's atoms differ by 0.05 e or more.", "A Bader charge is not an oxidation state: in a salt it's usually smaller, and in an alloy it also counts how the atoms share the space.", "Our own script averages the atoms' charges, and gives any maximum of the density on a bond between two like atoms of a non-metal or metalloid to those atoms.", "Electrons between the atoms, as in an electride, count as an atom's unless the density has a maximum there."], "structure": {"cell": {"a": 3.977, "c": 11.929}, "sites": [["Mg", "1a", 0, 0, 0], ["Pd", "1c", 0.5, 0.5, 0], ["Pd", "2e", 0, 0.5, 0.5], ["Pd", "2h", 0.5, 0.5, 0.331], ["Pd", "4i", 0, 0.5, 0.1629], ["In", "2g", 0, 0, 0.331]], "relaxed_in": "r²SCAN", "starting_structure": "a calculated one from the Alexandria database"}, "values": {"mean_charges_e": {"Mg": 1.62, "Pd": -0.37, "In": 0.85}, "charges_of_unlike_sites_e": {"Pd1": -0.52, "Pd2": -0.28, "Pd3": -0.29, "Pd4": -0.42}, "mean_basin_volumes_Å3": {"Mg": 5.4, "Pd": 17.1, "In": 14.5}}, "ground_state": {"method": "r²SCAN", "program": "our DFT code", "energy_above_hull_meV_per_atom": 27, "magnetic_order": "none"}, "run_times": {"this_property": ["Our DFT code, r²SCAN single point with Bader charges (12 atoms, 486 k-points): 44 s on 4 vCPUs (Intel Xeon)."]}}